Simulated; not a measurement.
{"formula": "Rb3AlS3", "space_group": "C2/m", "property": "refractive index and optical absorption", "method": {"name": "r²SCAN+rVV10 by independent particles, moved to HSE06's gap, without excitons, local fields, phonons or spin–orbit coupling", "program": "dft", "known_error": "In our tests on 54 crystals with direct gaps over 1.2 eV, it missed the refractive index measured below the gap by 3% on average, while Abbe numbers were about a quarter too high, and absorption near the edge was often only half the measured."}, "notes": ["The onsets share the error of HSE06's gap. In our tests on 150 semiconductors to which it gave 1 to 4 eV, HSE06 missed the measured gap by 0.3 eV on average, and was up to about 1 eV too narrow in ionic ones.", "The remaining notes are on the crystal's structure and ground state.", "The gap in r²SCAN+rVV10 is typically 20 to 30% too narrow, by our tests."], "values": {"refractive_index_at_long_wavelengths": 1.85, "electronic_permittivity": 3.41, "refractive_index_at_589_nm": 1.9, "refractive_index_at_589_nm_by_polarisation": {"at 30° from c": 1.87, "along b": 1.9, "at 44° from a": 1.92}, "birefringence_at_long_wavelengths": 0.036, "birefringence_at_589_nm": 0.042, "abbe_number": 23, "onset_of_direct_absorption_at_1_per_μm_eV": 4.28, "onset_above_band_gap_eV": 0.45, "onset_of_direct_absorption_at_10_per_μm_eV": 4.73, "direct_absorption_at_589_nm_per_μm": 0, "efficiency_of_an_ideal_solar_cell_0.5_μm_thick_by_direct_absorption_percent": 0.0}, "structure": {"cell": {"a": 8.707, "b": 13.052, "c": 7.788, "beta": 103.65}, "sites": [["Rb", "4g", 0, 0.1789, 0], ["Rb", "4h", 0, 0.2599, 0.5], ["Rb", "4i", 0.3866, 0, 0.1472], ["Al", "4i", 0.1611, 0, 0.6476], ["S", "4i", 0.1028, 0, 0.3416], ["S", "8j", 0.2141, 0.3599, 0.2284]], "relaxed_in": "r²SCAN+rVV10", "starting_structure": "a calculated one, made by putting other elements into a structure from the Materials Project or the Crystallography Open Database and relaxing it with the learned potential PET-OMat"}, "ground_state": {"method": "r²SCAN+rVV10", "program": "dft", "energy_above_hull_meV_per_atom": 0, "magnetic_order": "none"}, "notes_on_the_results": {"notes": ["Every transition is moved up by 0.63 eV, which makes the least direct gap 3.87 eV, as in HSE06. The band gap in HSE06 is 3.83 eV, and without phonons nothing is absorbed between the two.", "The transition across r²SCAN+rVV10's least direct gap, at Γ, is forbidden or nearly so: its Kane energy 2|p|²/m is under 0.01 eV. The first transition at that point whose mean Kane energy is 1 eV or more lies 0.39 eV higher.", "Direct absorption that is under 1 per μm, but can still matter in a thick piece, begins at the least direct gap of 3.87 eV.", "Some polarisation reaches 1 per μm at 4.24 eV, and at 4.49 eV all of them do, a spread of 0.25 eV. The first polarisation lies along b and the last at 27° from c, 90° apart.", "Up to 11 eV, the mean ε₂, smoothed by 0.1 eV, has a peak of 5.0 at 7.8 eV."]}, "run_times": {"this_property": ["HSE06 single point with band energies (14 atoms, 18 k-points, bands at 4 k-points): 16 s on 16 vCPUs (AMD EPYC).", "r²SCAN+rVV10 single point with independent-particle optics (14 atoms, 48 k-points, 124 bands, k·p interpolation between the k-points): 96 s on 4 vCPUs (Intel Xeon).", "r²SCAN+rVV10 single point with independent-particle optics (14 atoms, 48 k-points, 1 k-point for the optics, 32 empty bands): 39 s on 4 vCPUs (Intel Xeon).", "Together these used 13 vCPU-minutes."]}}